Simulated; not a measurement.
{"formula": "ScAsO4·H2O", "space_group": "P-1", "property": "electric field gradients and quadrupole couplings", "method": {"name": "r²SCAN", "program": "dft", "known_error": "In our tests on 74 crystals, 83 quadrupole couplings of various elements lay typically 10% from the measured ones, and within 25% four times in five, though small ones can be far off."}, "notes": ["The gradients are for atoms at rest. Vzz is the tensor's principal value of largest size. A coupling is the size of eQVzz/h, for the isotope's tabulated quadrupole moment Q (Stone, IAEA, INDC(NDS)-0833, 2021). A site's number counts its element's sites in the structure's order.", "Our tests had no ²H. Where water or a CH₃, NH₃ or NH₄ group turns, a measured coupling is an average, and can be far smaller.", "The remaining notes are on the crystal's structure and ground state.", "The gap in r²SCAN is typically 20 to 30% too narrow, by our tests."], "values": {"sites": {"Sc": {"Vzz_1e21_V_per_m2": 1.26, "asymmetry": 0.24, "isotope": "45Sc", "quadrupole_coupling_size_MHz": 6.7, "highest_NQR_line_MHz": 1.43}, "H1": {"Vzz_1e21_V_per_m2": 3.52, "asymmetry": 0.15, "isotope": "2H", "quadrupole_coupling_size_MHz": 0.243, "highest_NQR_line_MHz": 0.192}, "H2": {"Vzz_1e21_V_per_m2": 3.35, "asymmetry": 0.16, "isotope": "2H", "quadrupole_coupling_size_MHz": 0.231, "highest_NQR_line_MHz": 0.183}, "As": {"Vzz_1e21_V_per_m2": 2.92, "asymmetry": 0.62, "Vzz_axis": "towards a neighbouring O", "isotope": "75As", "quadrupole_coupling_size_MHz": 22.0, "highest_NQR_line_MHz": 11.7}, "O1": {"Vzz_1e21_V_per_m2": 12.3, "asymmetry": 0.25, "isotope": "17O", "quadrupole_coupling_size_MHz": 7.6, "highest_NQR_line_MHz": 2.25}, "O2": {"Vzz_1e21_V_per_m2": 13.1, "asymmetry": 0.07, "isotope": "17O", "quadrupole_coupling_size_MHz": 8.11, "highest_NQR_line_MHz": 2.43}, "O3": {"Vzz_1e21_V_per_m2": 12.8, "asymmetry": 0.23, "isotope": "17O", "quadrupole_coupling_size_MHz": 7.95, "highest_NQR_line_MHz": 2.36}, "O4": {"Vzz_1e21_V_per_m2": -14.2, "asymmetry": 0.7, "isotope": "17O", "quadrupole_coupling_size_MHz": 8.77, "highest_NQR_line_MHz": 2.44}, "O5": {"Vzz_1e21_V_per_m2": 12.8, "asymmetry": 0.25, "isotope": "17O", "quadrupole_coupling_size_MHz": 7.92, "highest_NQR_line_MHz": 2.35}}}, "structure": {"cell": {"a": 5.614, "b": 5.67, "c": 6.797, "alpha": 98.77, "beta": 94.41, "gamma": 107.71}, "sites": [["Sc", "2i", 0.1389, 0.2271, 0.2112], ["H", "2i", 0.3934, 0.8511, 0.2138], ["H", "2i", 0.4178, 0.8834, 0.8053], ["As", "2i", 0.2381, 0.3786, 0.7442], ["O", "2i", 0.1241, 0.1475, 0.8793], ["O", "2i", 0.1179, 0.2679, 0.5049], ["O", "2i", 0.1546, 0.6305, 0.8354], ["O", "2i", 0.4139, 0.0305, 0.227], ["O", "2i", 0.4444, 0.5445, 0.2234]], "relaxed_in": "r²SCAN", "starting_structure": "a guess, made by putting other elements into another crystal's structure, and relaxing or resizing it with learned potentials"}, "ground_state": {"method": "r²SCAN", "program": "dft", "energy_above_hull_meV_per_atom": 0, "magnetic_order": "none"}, "notes_on_the_results": {"notes": ["By Löwdin's projections, As's p orbital along the axis of Vzz holds 0.66 electrons, and the two across it 0.66 each on average. These counts move charge from anions to cations, so they compare only between sites with like neighbours, and to about 0.03 electron. In our tests an imbalance of under 0.2 electron followed the gradient poorly."]}, "run_times": {"this_property": ["r²SCAN single point with electric field gradients (18 atoms, 216 k-points): 6 s on 16 vCPUs (AMD EPYC).", "r²SCAN single point (18 atoms, 216 k-points): 9 s on 16 vCPUs (AMD EPYC).", "Together these used 4.0 vCPU-minutes."]}}